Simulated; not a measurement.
{"material": "amorphous B₀.₉Ga₀.₁O₁.₅ on 4H-SiC", "family": "amorphous insulators on GaN and silicon carbide", "design": {"channel": "4H-SiC", "host": "B", "guest": "Ga", "share": 0.1, "nitrogen": 0}, "what": "one periodic stack of amorphous B₀.₉Ga₀.₁O₁.₅ and 4H-SiC(0001), with two interfaces", "formula": "Ga5B45C120H24O87Si120", "method": "Quenched from the melt with the learned potential PET-MAD, and partly relaxed in r²SCAN with the channel's inner planes held. The barriers use this stack's line-up, HSE06 edges for the channel, and dielectric-dependent PBE0 edges for the vibrating glass. The channel is two mirrored halves, whose backs are capped with hydrogen and face each other across a gap.", "check_against_measurements": {"summary": "Barriers for holes were compared with 18 photoemission values from three groups, mostly of simple oxides on GaN. A change of insulator within one group's values was 0.63 eV off, against 1.03 eV for predicting no change, but among the metal oxides alone it was hardly better than predicting no change. Barriers for electrons failed the same check (1.6 eV off, no better than no change), and oxynitrides, the interface's own dipole and the other properties are unchecked.", "properties": {"barrier for holes": {"bar": "missed, with an error in a change of 0.63 eV, where 0.5 was allowed and predicting no change gives 1.03", "least_change_taken_as_resolved": "0.65 eV"}}, "failed": {"barrier for electrons": "an error in a change of 1.63 eV, against a bar of 0.50 and 1.60 for predicting no change"}}, "known_limit": "Against 12 measured cases on GaN and SiC, ten of this method's conduction edges were within about 0.8 eV, as often high as low. MgO's was about 3 eV too low, and that of an oxide of Al and Ti 1.5 eV too high. So a change in the barrier for electrons between insulators was no better than predicting none.", "caveats": ["By our own rule, a cell is partly crystallised if its cations' strongest Bragg peak is over half a perfect crystal's. Glassy ones have 0.15 to 0.4 of it, and some lie between.", "The hybrid's gaps of these glasses can miss those of real films by about 2 eV either way. Silica's is 9.9 eV against a measured 8.9 (Afanas'ev and Stesmans, 2000), and MgO's barriers on GaN are 2.3 eV for holes and 0.1 for electrons, against a measured 1.2 and 2.8 (Supardan and colleagues, 2019)."], "quench_ps": 13.8, "partly_crystallised": false, "strongest_bragg_peak_of_the_cations": 0.158, "barriers_ev": {"electrons": 3.305, "holes": 3.014}, "r2scan_gap_at_one_k_point_ev": 2.899, "largest_force_left_ev_angstrom": 0.115, "structure_from_learned_potential": {"lattice_angstrom": [[9.228, 5.328, 0.0], [-9.228, 5.328, 0.0], [0.0, 0.0, 47.679]], "sites_fractional": [["Si", 0.9947, 0.496, 0.5747], ["Si", 0.1713, 0.8342, 0.5749], ["Si", 0.0057, 0.0062, 0.5739], ["Si", 0.1683, 0.3371, 0.5729], ["Si", 0.3288, 0.6575, 0.5749], ["Si", 0.327, 0.1651, 0.5736], ["Si", 0.5009, 0.4974, 0.5737], ["Si", 0.6649, 0.832, 0.5742], ["Si", 0.4922, 0.9966, 0.5756], ["Si", 0.66, 0.3368, 0.5754], ["Si", 0.8312, 0.6767, 0.5761], ["Si", 0.8348, 0.173, 0.5751], ["C", 0.164, 0.6633, 0.5623], ["C", 0.3319, 0.0007, 0.5607], ["C", 0.166, 0.1707, 0.56], ["C", 0.3362, 0.4998, 0.5604], ["C", 0.496, 0.8307, 0.5628], ["C", 0.4953, 0.3299, 0.5607], ["C", 0.6652, 0.6672, 0.5607], ["C", 0.8338, 0.0029, 0.5628], ["C", 0.6629, 0.1672, 0.5635], ["C", 0.8304, 0.5046, 0.5631], ["C", 0.0027, 0.8355, 0.5624], ["C", 0.9995, 0.3345, 0.5605], ["Si", 0.166, 0.6658, 0.5223], ["Si", 0.3332, 0.0002, 0.5217], ["Si", 0.1666, 0.1675, 0.5212], ["Si", 0.3342, 0.5002, 0.5214], ["Si", 0.4989, 0.8325, 0.5224], ["Si", 0.4991, 0.3324, 0.5216], ["Si", 0.6665, 0.6666, 0.5217], ["Si", 0.8337, 0.001, 0.5223], ["Si", 0.6655, 0.1668, 0.5227], ["Si", 0.8327, 0.5013, 0.5226], ["Si", 0.0005, 0.8332, 0.5223], ["Si", 0.9998, 0.3334, 0.5215], ["C", 0.1667, 0.5, 0.5089], ["C", 0.3333, 0.8333, 0.5089], ["C", 0.1667, 1.0, 0.5089], ["C", 0.3333, 0.3333, 0.5089], ["C", 0.5, 0.6667, 0.5089], ["C", 0.5, 0.1667, 0.5089], ["C", 0.6667, 0.5, 0.5089], ["C", 0.8333, 0.8333, 0.5089], ["C", 0.6667, 1.0, 0.5089], ["C", 0.8333, 0.3333, 0.5089], ["C", 0.0, 0.6667, 0.5089], ["C", 0.0, 0.1667, 0.5089], ["Si", 0.1667, 0.5, 0.4691], ["Si", 0.3333, 0.8333, 0.4691], ["Si", 0.1667, 1.0, 0.4691], ["Si", 0.3333, 0.3333, 0.4691], ["Si", 0.5, 0.6667, 0.4691], ["Si", 0.5, 0.1667, 0.4691], ["Si", 0.6667, 0.5, 0.4691], ["Si", 0.8333, 0.8333, 0.4691], ["Si", 0.6667, 1.0, 0.4691], ["Si", 0.8333, 0.3333, 0.4691], ["Si", 0.0, 0.6667, 0.4691], ["Si", 0.0, 0.1667, 0.4691], ["C", 0.1667, 0.6667, 0.4559], ["C", 0.3333, 0.0, 0.4559], ["C", 0.1667, 0.1667, 0.4559], ["C", 0.3333, 0.5, 0.4559], ["C", 0.5, 0.8333, 0.4559], ["C", 0.5, 0.3333, 0.4559], ["C", 0.6667, 0.6667, 0.4559], ["C", 0.8333, 0.0, 0.4559], ["C", 0.6667, 0.1667, 0.4559], ["C", 0.8333, 0.5, 0.4559], ["C", 0.0, 0.8333, 0.4559], ["C", 0.0, 0.3333, 0.4559], ["Si", 0.1667, 0.6667, 0.4163], ["Si", 0.3333, 0.0, 0.4163], ["Si", 0.1667, 0.1667, 0.4163], ["Si", 0.3333, 0.5, 0.4163], ["Si", 0.5, 0.8333, 0.4163], ["Si", 0.5, 0.3333, 0.4163], ["Si", 0.6667, 0.6667, 0.4163], ["Si", 0.8333, 0.0, 0.4163], ["Si", 0.6667, 0.1667, 0.4163], ["Si", 0.8333, 0.5, 0.4163], ["Si", 0.0, 0.8333, 0.4163], ["Si", 0.0, 0.3333, 0.4163], ["C", 1.0, 0.5, 0.4032], ["C", 0.1667, 0.8333, 0.4032], ["C", 0.0, 0.0, 0.4032], ["C", 0.1667, 0.3333, 0.4032], ["C", 0.3333, 0.6667, 0.4032], ["C", 0.3333, 0.1667, 0.4032], ["C", 0.5, 0.5, 0.4032], ["C", 0.6667, 0.8333, 0.4032], ["C", 0.5, 1.0, 0.4032], ["C", 0.6667, 0.3333, 0.4032], ["C", 0.8333, 0.6667, 0.4032], ["C", 0.8333, 0.1667, 0.4032], ["Si", 1.0, 0.5, 0.3635], ["Si", 0.1667, 0.8333, 0.3635], ["Si", 0.0, 0.0, 0.3635], ["Si", 0.1667, 0.3333, 0.3635], ["Si", 0.3333, 0.6667, 0.3635], ["Si", 0.3333, 0.1667, 0.3635], ["Si", 0.5, 0.5, 0.3635], ["Si", 0.6667, 0.8333, 0.3635], ["Si", 0.5, 1.0, 0.3635], ["Si", 0.6667, 0.3333, 0.3635], ["Si", 0.8333, 0.6667, 0.3635], ["Si", 0.8333, 0.1667, 0.3635], ["C", 0.1667, 0.6667, 0.3503], ["C", 0.3333, 0.0, 0.3503], ["C", 0.1667, 0.1667, 0.3503], ["C", 0.3333, 0.5, 0.3503], ["C", 0.5, 0.8333, 0.3503], ["C", 0.5, 0.3333, 0.3503], ["C", 0.6667, 0.6667, 0.3503], ["C", 0.8333, 0.0, 0.3503], ["C", 0.6667, 0.1667, 0.3503], ["C", 0.8333, 0.5, 0.3503], ["C", 0.0, 0.8333, 0.3503], ["C", 0.0, 0.3333, 0.3503], ["H", 0.1667, 0.6667, 0.3279], ["H", 0.3333, 0.0, 0.3279], ["H", 0.1667, 0.1667, 0.3279], ["H", 0.3333, 0.5, 0.3279], ["H", 0.5, 0.8333, 0.3279], ["H", 0.5, 0.3333, 0.3279], ["H", 0.6667, 0.6667, 0.3279], ["H", 0.8333, 0.0, 0.3279], ["H", 0.6667, 0.1667, 0.3279], ["H", 0.8333, 0.5, 0.3279], ["H", 0.0, 0.8333, 0.3279], ["H", 0.0, 0.3333, 0.3279], ["Si", 0.9957, 0.5053, 0.999], ["Si", 0.1688, 0.8405, 0.0015], ["Si", 0.0014, 0.006, 0.0008], ["Si", 0.1647, 0.3301, 0.9995], ["Si", 0.3355, 0.6738, 0.0001], ["Si", 0.3292, 0.1624, 0.0005], ["Si", 0.5042, 0.5103, 0.999], ["Si", 0.6679, 0.8325, 0.0016], ["Si", 0.4982, 0.9957, 0.001], ["Si", 0.6571, 0.3346, 0.9973], ["Si", 0.8362, 0.6666, 0.0011], ["Si", 0.829, 0.1673, 0.9995], ["C", 0.1654, 0.6696, 0.0126], ["C", 0.3357, 0.0016, 0.0147], ["C", 0.1673, 0.1683, 0.0143], ["C", 0.3317, 0.5022, 0.0112], ["C", 0.502, 0.8335, 0.0146], ["C", 0.4945, 0.3361, 0.0117], ["C", 0.6704, 0.668, 0.0142], ["C", 0.8327, 0.0029, 0.0132], ["C", 0.6627, 0.1691, 0.0117], ["C", 0.8276, 0.4962, 0.0132], ["C", 0.0001, 0.8373, 0.0133], ["C", 0.9988, 0.3367, 0.0115], ["Si", 0.1664, 0.667, 0.0526], ["Si", 0.3339, 0.0003, 0.0535], ["Si", 0.167, 0.1671, 0.0533], ["Si", 0.333, 0.5001, 0.0521], ["Si", 0.5003, 0.8333, 0.0535], ["Si", 0.4993, 0.3342, 0.0521], ["Si", 0.6673, 0.6665, 0.0533], ["Si", 0.8332, 0.0007, 0.0529], ["Si", 0.666, 0.1677, 0.0522], ["Si", 0.8316, 0.4983, 0.0526], ["Si", 0.9999, 0.8342, 0.053], ["Si", 0.9997, 0.3341, 0.0521], ["C", 0.1667, 0.5, 0.0659], ["C", 0.3333, 0.8333, 0.0659], ["C", 0.1667, 1.0, 0.0659], ["C", 0.3333, 0.3333, 0.0659], ["C", 0.5, 0.6667, 0.0659], ["C", 0.5, 0.1667, 0.0659], ["C", 0.6667, 0.5, 0.0659], ["C", 0.8333, 0.8333, 0.0659], ["C", 0.6667, 1.0, 0.0659], ["C", 0.8333, 0.3333, 0.0659], ["C", 0.0, 0.6667, 0.0659], ["C", 0.0, 0.1667, 0.0659], ["Si", 0.1667, 0.5, 0.1056], ["Si", 0.3333, 0.8333, 0.1056], ["Si", 0.1667, 1.0, 0.1056], ["Si", 0.3333, 0.3333, 0.1056], ["Si", 0.5, 0.6667, 0.1056], ["Si", 0.5, 0.1667, 0.1056], ["Si", 0.6667, 0.5, 0.1056], ["Si", 0.8333, 0.8333, 0.1056], ["Si", 0.6667, 1.0, 0.1056], ["Si", 0.8333, 0.3333, 0.1056], ["Si", 0.0, 0.6667, 0.1056], ["Si", 0.0, 0.1667, 0.1056], ["C", 0.1667, 0.6667, 0.1188], ["C", 0.3333, 0.0, 0.1188], ["C", 0.1667, 0.1667, 0.1188], ["C", 0.3333, 0.5, 0.1188], ["C", 0.5, 0.8333, 0.1188], ["C", 0.5, 0.3333, 0.1188], ["C", 0.6667, 0.6667, 0.1188], ["C", 0.8333, 0.0, 0.1188], ["C", 0.6667, 0.1667, 0.1188], ["C", 0.8333, 0.5, 0.1188], ["C", 0.0, 0.8333, 0.1188], ["C", 0.0, 0.3333, 0.1188], ["Si", 0.1667, 0.6667, 0.1584], ["Si", 0.3333, 0.0, 0.1584], ["Si", 0.1667, 0.1667, 0.1584], ["Si", 0.3333, 0.5, 0.1584], ["Si", 0.5, 0.8333, 0.1584], ["Si", 0.5, 0.3333, 0.1584], ["Si", 0.6667, 0.6667, 0.1584], ["Si", 0.8333, 0.0, 0.1584], ["Si", 0.6667, 0.1667, 0.1584], ["Si", 0.8333, 0.5, 0.1584], ["Si", 0.0, 0.8333, 0.1584], ["Si", 0.0, 0.3333, 0.1584], ["C", 1.0, 0.5, 0.1715], ["C", 0.1667, 0.8333, 0.1715], ["C", 0.0, 0.0, 0.1715], ["C", 0.1667, 0.3333, 0.1715], ["C", 0.3333, 0.6667, 0.1715], ["C", 0.3333, 0.1667, 0.1715], ["C", 0.5, 0.5, 0.1715], ["C", 0.6667, 0.8333, 0.1715], ["C", 0.5, 1.0, 0.1715], ["C", 0.6667, 0.3333, 0.1715], ["C", 0.8333, 0.6667, 0.1715], ["C", 0.8333, 0.1667, 0.1715], ["Si", 1.0, 0.5, 0.2112], ["Si", 0.1667, 0.8333, 0.2112], ["Si", 0.0, 0.0, 0.2112], ["Si", 0.1667, 0.3333, 0.2112], ["Si", 0.3333, 0.6667, 0.2112], ["Si", 0.3333, 0.1667, 0.2112], ["Si", 0.5, 0.5, 0.2112], ["Si", 0.6667, 0.8333, 0.2112], ["Si", 0.5, 1.0, 0.2112], ["Si", 0.6667, 0.3333, 0.2112], ["Si", 0.8333, 0.6667, 0.2112], ["Si", 0.8333, 0.1667, 0.2112], ["C", 0.1667, 0.6667, 0.2245], ["C", 0.3333, 0.0, 0.2245], ["C", 0.1667, 0.1667, 0.2245], ["C", 0.3333, 0.5, 0.2245], ["C", 0.5, 0.8333, 0.2245], ["C", 0.5, 0.3333, 0.2245], ["C", 0.6667, 0.6667, 0.2245], ["C", 0.8333, 0.0, 0.2245], ["C", 0.6667, 0.1667, 0.2245], ["C", 0.8333, 0.5, 0.2245], ["C", 0.0, 0.8333, 0.2245], ["C", 0.0, 0.3333, 0.2245], ["H", 0.1667, 0.6667, 0.2469], ["H", 0.3333, 0.0, 0.2469], ["H", 0.1667, 0.1667, 0.2469], ["H", 0.3333, 0.5, 0.2469], ["H", 0.5, 0.8333, 0.2469], ["H", 0.5, 0.3333, 0.2469], ["H", 0.6667, 0.6667, 0.2469], ["H", 0.8333, 0.0, 0.2469], ["H", 0.6667, 0.1667, 0.2469], ["H", 0.8333, 0.5, 0.2469], ["H", 0.0, 0.8333, 0.2469], ["H", 0.0, 0.3333, 0.2469], ["O", 0.6101, 0.4676, 0.6502], ["B", 0.4328, 0.3944, 0.7161], ["O", 0.9622, 0.7558, 0.8814], ["O", 0.6757, 0.8268, 0.6083], ["O", 0.9907, 0.5607, 0.8422], ["O", 0.4095, 0.5915, 0.8396], ["O", 0.681, 0.3145, 0.9174], ["B", 0.5728, 0.4004, 0.8108], ["O", 0.3026, 0.8668, 0.7551], ["B", 0.6713, 0.9255, 0.7574], ["O", 0.3047, 0.3092, 0.8885], ["O", 0.9725, 0.1573, 0.9303], ["O", 0.2133, 0.4801, 0.65], ["O", 0.8362, 0.6328, 0.698], ["O", 0.9385, 0.6323, 0.924], ["B", 0.2745, 0.8604, 0.9161], ["O", 0.159, 0.0326, 0.648], ["O", 0.322, 0.8457, 0.6501], ["O", 0.2768, 0.9862, 0.9253], ["O", 0.2444, 0.6778, 0.8464], ["B", 0.5935, 0.3325, 0.9352], ["O", 0.7223, 0.7178, 0.8784], ["O", 0.5583, 0.6761, 0.7984], ["B", 0.8904, 0.0374, 0.8662], ["O", 0.8443, 0.2045, 0.6091], ["O", 0.7925, 0.8384, 0.6499], ["B", 0.2578, 0.9977, 0.953], ["O", 0.6647, 0.8152, 0.9675], ["O", 0.9861, 0.5314, 0.9649], ["O", 0.2556, 0.0575, 0.7528], ["O", 0.2951, 0.7319, 0.6937], ["O", 0.8624, 0.2685, 0.8366], ["O", 0.1544, 0.4075, 0.6968], ["O", 0.7105, 0.3975, 0.8705], ["O", 0.2517, 0.3011, 0.8234], ["B", 0.6793, 0.2918, 0.8888], ["O", 0.1059, 0.6091, 0.7261], ["B", 0.8908, 0.336, 0.6223], ["B", 0.4094, 0.8365, 0.9526], ["O", 0.875, 0.0428, 0.6923], ["B", 0.3079, 0.2834, 0.7997], ["O", 0.4626, 0.9717, 0.6096], ["O", 0.2008, 0.8412, 0.6088], ["O", 0.7006, 0.9487, 0.7288], ["B", 0.7133, 0.0827, 0.892], ["B", 0.766, 0.79, 0.6233], ["O", 0.0668, 0.7703, 0.776], ["O", 0.1796, 0.8653, 0.9672], ["B", 0.2738, 0.4784, 0.7133], ["O", 0.5365, 0.8399, 0.7675], ["B", 0.4291, 0.3913, 0.9034], ["O", 0.4813, 0.967, 0.9668], ["B", 0.9084, 0.9936, 0.7653], ["O", 0.8216, 0.71, 0.61], ["B", 0.5088, 0.7709, 0.7926], ["O", 0.5124, 0.4858, 0.6078], ["B", 0.3475, 0.0056, 0.7469], ["O", 0.4495, 0.3137, 0.7956], ["Ga", 0.6913, 0.925, 0.6614], ["O", 0.4056, 0.4948, 0.7049], ["B", 0.621, 0.6872, 0.953], ["O", 0.9547, 0.7977, 0.7344], ["O", 0.7584, 0.0052, 0.8764], ["O", 0.8187, 0.1585, 0.9657], ["O", 0.6568, 0.1578, 0.8797], ["O", 0.5065, 0.7974, 0.6688], ["O", 0.9531, 0.0621, 0.7395], ["B", 0.9783, 0.2844, 0.8492], ["O", 0.1651, 0.7598, 0.9007], ["B", 0.6351, 0.6498, 0.9005], ["B", 0.8371, 0.1311, 0.9382], ["O", 0.4271, 0.7899, 0.8125], ["O", 0.478, 0.0822, 0.7341], ["O", 0.6466, 0.3566, 0.6094], ["B", 0.1416, 0.3713, 0.669], ["Ga", 0.8059, 0.4062, 0.8378], ["O", 0.9271, 0.9342, 0.8625], ["B", 0.1826, 0.581, 0.7462], ["O", 0.0139, 0.0339, 0.9667], ["O", 0.3552, 0.1189, 0.6797], ["B", 0.167, 0.708, 0.7044], ["O", 0.3122, 0.1284, 0.9666], ["B", 0.2347, 0.4854, 0.6218], ["O", 0.1099, 0.4229, 0.8534], ["B", 0.2716, 0.1926, 0.7538], ["Ga", 0.2715, 0.3803, 0.8569], ["B", 0.9293, 0.6088, 0.9519], ["O", 0.2196, 0.2297, 0.7766], ["O", 0.1795, 0.3569, 0.6072], ["O", 0.1846, 0.6314, 0.7726], ["B", 0.3799, 0.7958, 0.6701], ["O", 0.3002, 0.1509, 0.6077], ["Ga", 0.7025, 0.4747, 0.6817], ["B", 0.8432, 0.0186, 0.7207], ["O", 0.7836, 0.9805, 0.7764], ["B", 0.9601, 0.7316, 0.7099], ["O", 0.5319, 0.5539, 0.9654], ["O", 0.5031, 0.5338, 0.8952], ["O", 0.0358, 0.0226, 0.6076], ["B", 0.5175, 0.5917, 0.8219], ["O", 0.9769, 0.467, 0.6089], ["O", 0.6856, 0.2849, 0.6849], ["O", 0.6903, 0.3881, 0.8088], ["B", 0.1093, 0.5566, 0.8471], ["O", 0.5544, 0.3877, 0.7096], ["O", 0.383, 0.8348, 0.9246], ["B", 0.0199, 0.7168, 0.9021], ["O", 0.0515, 0.2274, 0.6626], ["O", 0.9683, 0.9211, 0.7767], ["O", 0.998, 0.1777, 0.8603], ["B", 0.0199, 0.1204, 0.6824], ["B", 0.3602, 0.6897, 0.833], ["O", 0.1473, 0.2968, 0.9654], ["O", 0.3527, 0.7044, 0.9661], ["O", 0.1219, 0.0921, 0.6922], ["B", 0.3309, 0.8866, 0.6233], ["B", 0.7424, 0.2319, 0.6645], ["O", 0.5658, 0.5021, 0.8287], ["B", 0.591, 0.4358, 0.623], ["O", 0.6331, 0.3395, 0.9636], ["O", 0.6745, 0.7071, 0.9267], ["O", 0.3079, 0.6201, 0.609], ["B", 0.0037, 0.8342, 0.7614], ["O", 0.3306, 0.2865, 0.7321], ["O", 0.8539, 0.6617, 0.967], ["O", 0.6877, 0.0913, 0.661], ["O", 0.7245, 0.0842, 0.9207], ["B", 0.1831, 0.7602, 0.7686], ["B", 0.8679, 0.801, 0.8747], ["Ga", 0.5039, 0.1898, 0.7038], ["O", 0.476, 0.3403, 0.9254], ["O", 0.8528, 0.3431, 0.6493], ["B", 0.1673, 0.0705, 0.6211], ["B", 0.2196, 0.0826, 0.6738], ["O", 0.2619, 0.5179, 0.7398], ["B", 0.0507, 0.1644, 0.9537], ["O", 0.0934, 0.7762, 0.6968]]}, "structure_after_r2scan": {"lattice_angstrom": [[9.228, 5.328, 0.0], [-9.228, 5.328, 0.0], [0.0, 0.0, 47.679]], "sites_fractional": [["Si", 0.9951, 0.4931, 0.5748], ["Si", 0.1705, 0.8319, 0.5745], ["Si", 0.0062, 0.0036, 0.5742], ["Si", 0.169, 0.3358, 0.5733], ["Si", 0.3297, 0.6561, 0.5748], ["Si", 0.3269, 0.1628, 0.574], ["Si", 0.5028, 0.495, 0.5746], ["Si", 0.6679, 0.8306, 0.5746], ["Si", 0.4921, 0.9938, 0.5759], ["Si", 0.6609, 0.3333, 0.5753], ["Si", 0.8332, 0.6716, 0.5751], ["Si", 0.8356, 0.1702, 0.5745], ["C", 0.1643, 0.6615, 0.5623], ["C", 0.3325, 0.9992, 0.5609], ["C", 0.1662, 0.169, 0.5603], ["C", 0.338, 0.4981, 0.5608], ["C", 0.4984, 0.8293, 0.5632], ["C", 0.4957, 0.3278, 0.561], ["C", 0.6659, 0.6652, 0.5611], ["C", 0.8346, 0.0006, 0.5627], ["C", 0.6629, 0.1641, 0.5635], ["C", 0.8312, 0.501, 0.5628], ["C", 0.0028, 0.8335, 0.5621], ["C", 0.0006, 0.3326, 0.5604], ["Si", 0.1658, 0.6653, 0.5223], ["Si", 0.3335, 0.0002, 0.5218], ["Si", 0.1666, 0.1674, 0.5214], ["Si", 0.3347, 0.4997, 0.5217], ["Si", 0.4995, 0.8322, 0.5226], ["Si", 0.4988, 0.3319, 0.5218], ["Si", 0.6662, 0.6661, 0.5219], ["Si", 0.8339, 0.0005, 0.5223], ["Si", 0.6652, 0.166, 0.5227], ["Si", 0.8329, 0.5005, 0.5225], ["Si", 0.0007, 0.8331, 0.5222], ["Si", 0.0003, 0.3332, 0.5215], ["C", 0.1667, 0.5, 0.5089], ["C", 0.3333, 0.8333, 0.5089], ["C", 0.1667, 1.0, 0.5089], ["C", 0.3333, 0.3333, 0.5089], ["C", 0.5, 0.6667, 0.5089], ["C", 0.5, 0.1667, 0.5089], ["C", 0.6667, 0.5, 0.5089], ["C", 0.8333, 0.8333, 0.5089], ["C", 0.6667, 1.0, 0.5089], ["C", 0.8333, 0.3333, 0.5089], ["C", 0.0, 0.6667, 0.5089], ["C", 0.0, 0.1667, 0.5089], ["Si", 0.1667, 0.5, 0.4691], ["Si", 0.3333, 0.8333, 0.4691], ["Si", 0.1667, 1.0, 0.4691], ["Si", 0.3333, 0.3333, 0.4691], ["Si", 0.5, 0.6667, 0.4691], ["Si", 0.5, 0.1667, 0.4691], ["Si", 0.6667, 0.5, 0.4691], ["Si", 0.8333, 0.8333, 0.4691], ["Si", 0.6667, 1.0, 0.4691], ["Si", 0.8333, 0.3333, 0.4691], ["Si", 0.0, 0.6667, 0.4691], ["Si", 0.0, 0.1667, 0.4691], ["C", 0.1667, 0.6667, 0.4559], ["C", 0.3333, 0.0, 0.4559], ["C", 0.1667, 0.1667, 0.4559], ["C", 0.3333, 0.5, 0.4559], ["C", 0.5, 0.8333, 0.4559], ["C", 0.5, 0.3333, 0.4559], ["C", 0.6667, 0.6667, 0.4559], ["C", 0.8333, 0.0, 0.4559], ["C", 0.6667, 0.1667, 0.4559], ["C", 0.8333, 0.5, 0.4559], ["C", 0.0, 0.8333, 0.4559], ["C", 0.0, 0.3333, 0.4559], ["Si", 0.1667, 0.6667, 0.4163], ["Si", 0.3333, 0.0, 0.4163], ["Si", 0.1667, 0.1667, 0.4163], ["Si", 0.3333, 0.5, 0.4163], ["Si", 0.5, 0.8333, 0.4163], ["Si", 0.5, 0.3333, 0.4163], ["Si", 0.6667, 0.6667, 0.4163], ["Si", 0.8333, 0.0, 0.4163], ["Si", 0.6667, 0.1667, 0.4163], ["Si", 0.8333, 0.5, 0.4163], ["Si", 0.0, 0.8333, 0.4163], ["Si", 0.0, 0.3333, 0.4163], ["C", 1.0, 0.5, 0.4032], ["C", 0.1667, 0.8333, 0.4032], ["C", 0.0, 0.0, 0.4032], ["C", 0.1667, 0.3333, 0.4032], ["C", 0.3333, 0.6667, 0.4032], ["C", 0.3333, 0.1667, 0.4032], ["C", 0.5, 0.5, 0.4032], ["C", 0.6667, 0.8333, 0.4032], ["C", 0.5, 1.0, 0.4032], ["C", 0.6667, 0.3333, 0.4032], ["C", 0.8333, 0.6667, 0.4032], ["C", 0.8333, 0.1667, 0.4032], ["Si", 1.0, 0.5, 0.3635], ["Si", 0.1667, 0.8333, 0.3635], ["Si", 0.0, 0.0, 0.3635], ["Si", 0.1667, 0.3333, 0.3635], ["Si", 0.3333, 0.6667, 0.3635], ["Si", 0.3333, 0.1667, 0.3635], ["Si", 0.5, 0.5, 0.3635], ["Si", 0.6667, 0.8333, 0.3635], ["Si", 0.5, 1.0, 0.3635], ["Si", 0.6667, 0.3333, 0.3635], ["Si", 0.8333, 0.6667, 0.3635], ["Si", 0.8333, 0.1667, 0.3635], ["C", 0.1667, 0.6667, 0.3503], ["C", 0.3333, 0.0, 0.3503], ["C", 0.1667, 0.1667, 0.3503], ["C", 0.3333, 0.5, 0.3503], ["C", 0.5, 0.8333, 0.3503], ["C", 0.5, 0.3333, 0.3503], ["C", 0.6667, 0.6667, 0.3503], ["C", 0.8333, 0.0, 0.3503], ["C", 0.6667, 0.1667, 0.3503], ["C", 0.8333, 0.5, 0.3503], ["C", 0.0, 0.8333, 0.3503], ["C", 0.0, 0.3333, 0.3503], ["H", 0.1667, 0.6667, 0.3279], ["H", 0.3333, 0.0, 0.3279], ["H", 0.1667, 0.1667, 0.3279], ["H", 0.3333, 0.5, 0.3279], ["H", 0.5, 0.8333, 0.3279], ["H", 0.5, 0.3333, 0.3279], ["H", 0.6667, 0.6667, 0.3279], ["H", 0.8333, 0.0, 0.3279], ["H", 0.6667, 0.1667, 0.3279], ["H", 0.8333, 0.5, 0.3279], ["H", 0.0, 0.8333, 0.3279], ["H", 0.0, 0.3333, 0.3279], ["Si", 0.996, 0.5032, 0.9992], ["Si", 0.1686, 0.8388, 0.0013], ["Si", 0.0022, 0.0051, 0.0008], ["Si", 0.1665, 0.3299, 0.9996], ["Si", 0.3362, 0.6728, 0.0001], ["Si", 0.3299, 0.1608, 0.0001], ["Si", 0.505, 0.5095, 0.9989], ["Si", 0.6681, 0.8316, 0.0016], ["Si", 0.4992, 0.995, 0.0012], ["Si", 0.6591, 0.3338, 0.9977], ["Si", 0.8367, 0.6655, 0.0012], ["Si", 0.8297, 0.1651, 0.9989], ["C", 0.1658, 0.6682, 0.0124], ["C", 0.3361, 0.0004, 0.0145], ["C", 0.1686, 0.1674, 0.0143], ["C", 0.3328, 0.5017, 0.0112], ["C", 0.5026, 0.8327, 0.0148], ["C", 0.4952, 0.3348, 0.0114], ["C", 0.671, 0.6673, 0.0142], ["C", 0.8332, 0.0015, 0.0131], ["C", 0.6644, 0.1682, 0.0116], ["C", 0.8285, 0.4955, 0.0134], ["C", 0.0004, 0.8364, 0.0133], ["C", 0.9993, 0.335, 0.0112], ["Si", 0.1664, 0.6668, 0.0525], ["Si", 0.3339, 0.0001, 0.0533], ["Si", 0.1674, 0.1668, 0.0531], ["Si", 0.3332, 0.5, 0.0521], ["Si", 0.5005, 0.8332, 0.0534], ["Si", 0.499, 0.3337, 0.052], ["Si", 0.6675, 0.6664, 0.0532], ["Si", 0.8332, 0.0003, 0.0528], ["Si", 0.6663, 0.1674, 0.0521], ["Si", 0.8317, 0.4982, 0.0527], ["Si", 0.9999, 0.8342, 0.0529], ["Si", 0.9996, 0.3337, 0.052], ["C", 0.1667, 0.5, 0.0659], ["C", 0.3333, 0.8333, 0.0659], ["C", 0.1667, 1.0, 0.0659], ["C", 0.3333, 0.3333, 0.0659], ["C", 0.5, 0.6667, 0.0659], ["C", 0.5, 0.1667, 0.0659], ["C", 0.6667, 0.5, 0.0659], ["C", 0.8333, 0.8333, 0.0659], ["C", 0.6667, 1.0, 0.0659], ["C", 0.8333, 0.3333, 0.0659], ["C", 0.0, 0.6667, 0.0659], ["C", 0.0, 0.1667, 0.0659], ["Si", 0.1667, 0.5, 0.1056], ["Si", 0.3333, 0.8333, 0.1056], ["Si", 0.1667, 1.0, 0.1056], ["Si", 0.3333, 0.3333, 0.1056], ["Si", 0.5, 0.6667, 0.1056], ["Si", 0.5, 0.1667, 0.1056], ["Si", 0.6667, 0.5, 0.1056], ["Si", 0.8333, 0.8333, 0.1056], ["Si", 0.6667, 1.0, 0.1056], ["Si", 0.8333, 0.3333, 0.1056], ["Si", 0.0, 0.6667, 0.1056], ["Si", 0.0, 0.1667, 0.1056], ["C", 0.1667, 0.6667, 0.1188], ["C", 0.3333, 0.0, 0.1188], ["C", 0.1667, 0.1667, 0.1188], ["C", 0.3333, 0.5, 0.1188], ["C", 0.5, 0.8333, 0.1188], ["C", 0.5, 0.3333, 0.1188], ["C", 0.6667, 0.6667, 0.1188], ["C", 0.8333, 0.0, 0.1188], ["C", 0.6667, 0.1667, 0.1188], ["C", 0.8333, 0.5, 0.1188], ["C", 0.0, 0.8333, 0.1188], ["C", 0.0, 0.3333, 0.1188], ["Si", 0.1667, 0.6667, 0.1584], ["Si", 0.3333, 0.0, 0.1584], ["Si", 0.1667, 0.1667, 0.1584], ["Si", 0.3333, 0.5, 0.1584], ["Si", 0.5, 0.8333, 0.1584], ["Si", 0.5, 0.3333, 0.1584], ["Si", 0.6667, 0.6667, 0.1584], ["Si", 0.8333, 0.0, 0.1584], ["Si", 0.6667, 0.1667, 0.1584], ["Si", 0.8333, 0.5, 0.1584], ["Si", 0.0, 0.8333, 0.1584], ["Si", 0.0, 0.3333, 0.1584], ["C", 1.0, 0.5, 0.1715], ["C", 0.1667, 0.8333, 0.1715], ["C", 0.0, 0.0, 0.1715], ["C", 0.1667, 0.3333, 0.1715], ["C", 0.3333, 0.6667, 0.1715], ["C", 0.3333, 0.1667, 0.1715], ["C", 0.5, 0.5, 0.1715], ["C", 0.6667, 0.8333, 0.1715], ["C", 0.5, 1.0, 0.1715], ["C", 0.6667, 0.3333, 0.1715], ["C", 0.8333, 0.6667, 0.1715], ["C", 0.8333, 0.1667, 0.1715], ["Si", 1.0, 0.5, 0.2112], ["Si", 0.1667, 0.8333, 0.2112], ["Si", 0.0, 0.0, 0.2112], ["Si", 0.1667, 0.3333, 0.2112], ["Si", 0.3333, 0.6667, 0.2112], ["Si", 0.3333, 0.1667, 0.2112], ["Si", 0.5, 0.5, 0.2112], ["Si", 0.6667, 0.8333, 0.2112], ["Si", 0.5, 1.0, 0.2112], ["Si", 0.6667, 0.3333, 0.2112], ["Si", 0.8333, 0.6667, 0.2112], ["Si", 0.8333, 0.1667, 0.2112], ["C", 0.1667, 0.6667, 0.2245], ["C", 0.3333, 0.0, 0.2245], ["C", 0.1667, 0.1667, 0.2245], ["C", 0.3333, 0.5, 0.2245], ["C", 0.5, 0.8333, 0.2245], ["C", 0.5, 0.3333, 0.2245], ["C", 0.6667, 0.6667, 0.2245], ["C", 0.8333, 0.0, 0.2245], ["C", 0.6667, 0.1667, 0.2245], ["C", 0.8333, 0.5, 0.2245], ["C", 0.0, 0.8333, 0.2245], ["C", 0.0, 0.3333, 0.2245], ["H", 0.1667, 0.6667, 0.2469], ["H", 0.3333, 0.0, 0.2469], ["H", 0.1667, 0.1667, 0.2469], ["H", 0.3333, 0.5, 0.2469], ["H", 0.5, 0.8333, 0.2469], ["H", 0.5, 0.3333, 0.2469], ["H", 0.6667, 0.6667, 0.2469], ["H", 0.8333, 0.0, 0.2469], ["H", 0.6667, 0.1667, 0.2469], ["H", 0.8333, 0.5, 0.2469], ["H", 0.0, 0.8333, 0.2469], ["H", 0.0, 0.3333, 0.2469], ["O", 0.6186, 0.4547, 0.6513], ["B", 0.4465, 0.358, 0.7192], ["O", 0.0106, 0.7938, 0.8874], ["O", 0.6878, 0.8248, 0.6093], ["O", 0.9855, 0.5552, 0.8554], ["O", 0.4102, 0.6012, 0.8434], ["O", 0.6257, 0.2388, 0.9203], ["B", 0.5849, 0.4142, 0.8163], ["O", 0.3517, 0.8646, 0.7652], ["B", 0.7541, 0.9873, 0.7741], ["O", 0.3138, 0.3213, 0.8899], ["O", 0.9812, 0.1601, 0.9303], ["O", 0.2203, 0.4868, 0.6502], ["O", 0.8287, 0.5854, 0.7028], ["O", 0.9231, 0.6138, 0.9237], ["B", 0.2843, 0.8501, 0.918], ["O", 0.1584, 0.0357, 0.6492], ["O", 0.311, 0.8332, 0.6498], ["O", 0.2847, 0.9774, 0.9253], ["O", 0.2381, 0.6803, 0.8489], ["B", 0.5814, 0.3125, 0.9367], ["O", 0.7598, 0.7144, 0.8804], ["O", 0.5992, 0.7277, 0.8096], ["B", 0.9049, 0.0327, 0.8649], ["O", 0.8473, 0.1976, 0.6085], ["O", 0.7897, 0.8098, 0.6506], ["B", 0.2611, 0.9927, 0.9527], ["O", 0.6652, 0.8146, 0.9674], ["O", 0.9823, 0.5248, 0.965], ["O", 0.2849, 0.0364, 0.7534], ["O", 0.3201, 0.7414, 0.6945], ["O", 0.8672, 0.2718, 0.8396], ["O", 0.1948, 0.4367, 0.6981], ["O", 0.6855, 0.3598, 0.8764], ["O", 0.2595, 0.3081, 0.8242], ["B", 0.6488, 0.2418, 0.892], ["O", 0.17, 0.6219, 0.7332], ["B", 0.8974, 0.3281, 0.6222], ["B", 0.4212, 0.8366, 0.9528], ["O", 0.9427, 0.1205, 0.7077], ["B", 0.3218, 0.2725, 0.8036], ["O", 0.4591, 0.9643, 0.61], ["O", 0.1969, 0.8387, 0.6085], ["O", 0.7803, 0.0364, 0.7467], ["B", 0.715, 0.0568, 0.8915], ["B", 0.7746, 0.7733, 0.6235], ["O", 0.103, 0.7242, 0.781], ["O", 0.1788, 0.8624, 0.9671], ["B", 0.3132, 0.4739, 0.7141], ["O", 0.6227, 0.9388, 0.7867], ["B", 0.4436, 0.399, 0.9035], ["O", 0.4854, 0.9666, 0.9671], ["B", 0.9521, 0.9539, 0.7734], ["O", 0.8262, 0.6963, 0.6093], ["B", 0.5599, 0.8326, 0.8062], ["O", 0.5209, 0.4835, 0.6088], ["B", 0.3774, 0.9829, 0.7498], ["O", 0.4672, 0.3149, 0.8012], ["Ga", 0.6735, 0.8902, 0.652], ["O", 0.4217, 0.4518, 0.7042], ["B", 0.6243, 0.6869, 0.953], ["O", 0.9645, 0.7265, 0.7412], ["O", 0.7699, 0.992, 0.8747], ["O", 0.8189, 0.1516, 0.9651], ["O", 0.6448, 0.1205, 0.88], ["O", 0.4931, 0.7722, 0.6617], ["O", 0.9911, 0.0137, 0.7469], ["B", 0.9848, 0.2846, 0.8509], ["O", 0.1669, 0.7305, 0.9082], ["B", 0.6593, 0.6496, 0.9008], ["B", 0.8418, 0.1211, 0.938], ["O", 0.449, 0.8226, 0.8227], ["O", 0.4891, 0.0359, 0.7315], ["O", 0.6489, 0.3485, 0.6095], ["B", 0.1657, 0.3855, 0.6711], ["Ga", 0.8048, 0.4024, 0.846], ["O", 0.949, 0.935, 0.8615], ["B", 0.251, 0.5862, 0.7505], ["O", 0.0172, 0.0347, 0.9667], ["O", 0.3602, 0.092, 0.6782], ["B", 0.1922, 0.6939, 0.7081], ["O", 0.3157, 0.125, 0.9659], ["B", 0.237, 0.4874, 0.622], ["O", 0.1155, 0.4234, 0.856], ["B", 0.295, 0.1666, 0.7584], ["Ga", 0.281, 0.3876, 0.8577], ["B", 0.9214, 0.5978, 0.9521], ["O", 0.2355, 0.1845, 0.7825], ["O", 0.1809, 0.358, 0.6076], ["O", 0.2584, 0.625, 0.778], ["B", 0.3762, 0.7838, 0.668], ["O", 0.2982, 0.1473, 0.6081], ["Ga", 0.7021, 0.4379, 0.6826], ["B", 0.9057, 0.0579, 0.7338], ["O", 0.8592, 0.9788, 0.7891], ["B", 0.9581, 0.673, 0.7147], ["O", 0.5335, 0.5543, 0.9653], ["O", 0.5299, 0.5356, 0.893], ["O", 0.0343, 0.0156, 0.6081], ["B", 0.5315, 0.6155, 0.8279], ["O", 0.9767, 0.4607, 0.6089], ["O", 0.6847, 0.2464, 0.6827], ["O", 0.7103, 0.4156, 0.816], ["B", 0.1088, 0.5557, 0.8535], ["O", 0.559, 0.3393, 0.7111], ["O", 0.4038, 0.8382, 0.9245], ["B", 0.0288, 0.7095, 0.906], ["O", 0.0823, 0.2404, 0.6675], ["O", 0.9901, 0.8592, 0.7828], ["O", 0.0074, 0.1756, 0.8595], ["B", 0.0576, 0.1497, 0.6906], ["B", 0.3645, 0.7034, 0.8384], ["O", 0.1544, 0.2984, 0.9655], ["O", 0.3561, 0.7038, 0.9661], ["O", 0.1511, 0.0999, 0.6953], ["B", 0.3248, 0.879, 0.6231], ["B", 0.7595, 0.2065, 0.6641], ["O", 0.5645, 0.5126, 0.8323], ["B", 0.5966, 0.428, 0.6239], ["O", 0.64, 0.3423, 0.9638], ["O", 0.6813, 0.7075, 0.9269], ["O", 0.3096, 0.621, 0.6087], ["B", 0.0227, 0.7723, 0.7672], ["O", 0.3569, 0.2805, 0.7403], ["O", 0.8534, 0.6583, 0.9671], ["O", 0.7284, 0.0705, 0.6614], ["O", 0.7309, 0.0587, 0.9201], ["B", 0.2348, 0.7434, 0.7755], ["B", 0.9026, 0.8117, 0.8769], ["Ga", 0.5069, 0.146, 0.7024], ["O", 0.4864, 0.3521, 0.9265], ["O", 0.8649, 0.3273, 0.6498], ["B", 0.166, 0.0676, 0.622], ["B", 0.2295, 0.0773, 0.6745], ["O", 0.3246, 0.5222, 0.7409], ["B", 0.058, 0.1666, 0.9539], ["O", 0.0843, 0.7163, 0.6993]]}, "definitions": "The barrier for holes is the channel's valence edge less the insulator's, and that for electrons is the insulator's conduction edge less the channel's. By our own rule, the glass's valence edge passes over one filled level for every 20 anions, which in oxides usually puts it 0.2 to 0.7 eV under the highest, and with nitrogen can put it further. Its conduction edge passes over up to as many empty levels that are spread over fewer than ten atoms.", "run_times": ["r²SCAN and HSE06 on the channel's crystal (8 atoms): 8 s on 16 vCPUs (Intel Xeon).", "melt, quench and vibrations of the glass with PET-MAD, 6 runs (130 atoms): 2,469 to 3,295 s each on 4 vCPUs (AMD EPYC).", "r²SCAN relaxation of the glass in the DFT code, 6 runs (130 atoms): 175 to 1,091 s each on 16 vCPUs (AMD EPYC, Intel Xeon).", "levels of the glass in the DFT code, once with HSE06 and twice with dielectric-dependent PBE0, 6 runs (130 atoms): 273 to 951 s each on 16 vCPUs (AMD EPYC, Intel Xeon).", "melt and quench of the insulator on the channel with PET-MAD, 10 runs (305 atoms): 729 to 2,109 s each on 16 vCPUs (AMD EPYC, Intel Xeon).", "r²SCAN relaxation of the stack in the DFT code, 10 runs (401 atoms): 238 to 690 s each on 16 vCPUs (Intel Xeon)."]}